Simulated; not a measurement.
{"formula": "Na2CdGe2S6", "space_group": "Cc", "property": "relaxed structure and ground state", "method": {"name": "r²SCAN", "program": "dft", "in_general": "The crystal is relaxed with density functional theory in a plane-wave PAW code, using r²SCAN, a meta-GGA functional, with spin. DFT starts from a learned potential's guess (PET-MAD or PET-OMat) where that lies near the starting structure, and from the starting structure too where the guess goes far. A few collinear magnetic orders are tried wherever a moment survives, and the relaxation keeps the starting symmetry unless such an order lowers it. All this is at 0 K, for perfectly ordered crystals, without zero-point energy, spin–orbit coupling, a Hubbard U or long-range dispersion forces."}, "values": {"volume_Å3_per_atom": 24.39, "density_g_per_cm3": 3.07, "formation_energy_eV_per_atom": -0.817, "cohesive_energy_eV_per_atom": 3.43, "band_gap_eV": 2.8, "least_direct_gap_eV": 2.8, "magnetic_order": "none"}, "structure": {"cell": {"a": 7.338, "b": 12.692, "c": 11.657, "beta": 98.74}, "sites": [["Na", "4a", 0, 0.0091, 0], ["Na", "4a", 0.109, 0.3001, 0.6366], ["Cd", "4a", 0.1693, 0.2503, 0.2895], ["Ge", "4a", 0.0419, 0.6385, 0.512], ["Ge", "4a", 0.3565, 0.0234, 0.7637], ["S", "4a", 0.0962, 0.0553, 0.2746], ["S", "4a", 0.1125, 0.4327, 0.8468], ["S", "4a", 0.304, 0.3417, 0.1265], ["S", "4a", 0.3497, 0.1864, 0.8159], ["S", "4a", 0.3707, 0.2804, 0.485], ["S", "4a", 0.3908, -0.0012, 0.575]], "relaxed_in": "r²SCAN", "starting_structure": "a measured one from the Crystallography Open Database", "before_relaxation": {"space_group": "Cc", "cell": {"a": 7.312, "b": 12.672, "c": 11.528, "beta": 98.87}, "sites": [["Na", "4a", 0, 0.0115, 0], ["Na", "4a", 0.1003, 0.3, 0.6318], ["Cd", "4a", 0.1667, 0.2487, 0.2923], ["Ge", "4a", 0.0409, 0.6372, 0.5148], ["Ge", "4a", 0.3569, 0.0246, 0.7662], ["S", "4a", 0.0958, 0.0547, 0.2756], ["S", "4a", 0.1126, 0.4341, 0.8487], ["S", "4a", 0.3017, 0.3436, 0.1314], ["S", "4a", 0.3496, 0.1869, 0.8219], ["S", "4a", 0.3713, 0.2794, 0.4874], ["S", "4a", 0.3872, 0.0006, 0.5772]]}}, "measured": ["Measured at an unlisted temperature: a = 7.312 Å, b = 12.672 Å, c = 11.528 Å and β = 98.87° (Li et al., Dalton Transactions, 2017; COD 7041835). The relaxed volume is 1.7% larger. In the measured cell, the relaxed fractional coordinates put every atom within 0.09 Å of its measured place."], "notes_on_the_results": {"notes": ["Relaxed Na₂CdGe₂S₆: space group Cc, 22 atoms in the primitive cell, 24.39 Å³ per atom, 3.07 g/cm³", "Neighbours: Na1 has 6 S at 2.83 to 3.27 Å. Na2 has 5 S at 2.81 to 3.02 Å. Cd has 4 S (1 at 2.53, 1 at 2.54 and 2 at 2.55 Å) [CdS₄ tetrahedron, angles 97 to 120°]. Ge1 and Ge2 have 4 S at 2.16 to 2.29 Å [GeS₄ tetrahedron, angles 98 to 115°]. S1 and S3 have 1 Ge at 2.18 Å, 1 Cd at 2.53 to 2.55 Å (Ge–S–Cd 96 to 106°) and 2 Na at 2.86 to 3.23 Å. S2 and S6 have 2 Ge at 2.26 to 2.29 Å (106 to 110° apart) and 2 Na at 2.87 to 3.27 Å. S4 has 1 Ge at 2.16 Å, 1 Cd at 2.54 Å (Ge–S–Cd 102°) and 1 Na at 2.91 Å. S5 has 1 Ge at 2.19 Å, 1 Cd at 2.55 Å and 2 Na at 2.81 and 2.83 Å. The shortest Cd–Ge distance is 3.52 Å, Ge–Ge 3.64 Å, Na–Ge 3.74 Å and Na–Cd 3.97 Å.", "Formation energy: −0.817 eV per atom, from bcc Na (space group Im-3m), hcp Cd (space group P6_3/mmc), Ge (space group Fd-3m) and orthorhombic S₈ (space group Fddd).", "Magnetism: no moments survive from a start with parallel spins.", "Band gap (r²SCAN): 2.80 eV, direct, at Γ."]}, "run_times": {"this_calculation": ["The learned potential PET-MAD, first guess at the structure, which DFT may not use (22 atoms): 12 s on 4 vCPUs (AMD EPYC).", "r²SCAN single point, 2 runs (22 atoms): 15 s (24 k-points, spin-polarised) and 25 s (75 k-points) on 16 vCPUs.", "r²SCAN relaxation (22 atoms, 24 k-points, 5 steps): 24 s on 16 vCPUs (Intel Xeon).", "r²SCAN single point with band energies (22 atoms, 18 k-points, bands at 53 k-points): 28 s on 16 vCPUs (AMD EPYC).", "r²SCAN single point with band energies (22 atoms, 18 k-points, bands at 5 k-points): 13 s on 4 vCPUs (AMD EPYC).", "Together these used 26 vCPU-minutes."]}}